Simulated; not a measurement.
{"formula": "La2Rh4Ge3Si", "space_group": "P-4m2", "property": "optical response and colour of a metal", "method": {"name": "r²SCAN", "program": "dft", "known_error": "In our tests on 21 metals, its reflectance near 633 nm missed the measured one by 4 percentage points in the median, but by 19 to 28 in copper, TiN and AuAl₂, and in an earlier test by 38 in VN."}, "notes": ["The spectrum is that of independent particles, without local fields or spin–orbit coupling. The free electrons' damping isn't calculated, but taken as 0.1 eV. The transitions between bands are smeared by 0.1 eV, and their lifetimes, which would smooth peaks and dips, are left out.", "A reflectance is a flat surface's at normal incidence, and the colour is that of its mirror reflection in daylight. They and ε are means over polarisations. The film is free-standing and has that mean ε, and the sunlight is AM1.5G. The sphere is far smaller than the wavelength, and a value for a range is a mean over photon energy.", "r²SCAN misplaces the f levels of La, so the transitions from or to them are unreliable.", "The lowest plasmon is taken as the first energy at which ε₁ rises through zero with an ε₂ under 2, or under 5 if that zero is sharp. The strongest peak of energy loss can lie far higher. Over 8 eV ε₁ often grazes zero, so the plasmon can be many eV wide, and another zero could have counted. Its energy hasn't been tested against measurement."], "structure": {"cell": {"a": 4.271, "c": 10.064}, "sites": [["La", "2g", 0, 0.5, 0.2574], ["Rh", "1a", 0, 0, 0], ["Rh", "1b", 0.5, 0.5, 0], ["Rh", "2g", 0, 0.5, 0.6221], ["Ge", "1c", 0.5, 0.5, 0.5], ["Ge", "2g", 0, 0.5, 0.8712], ["Si", "1d", 0, 0, 0.5]], "relaxed_in": "r²SCAN", "starting_structure": "a calculated one from the Alexandria database"}, "values": {"unscreened_plasma_energy_of_free_electrons_eV": 4.02, "least_unscreened_plasma_energy_over_polarisations_eV": 2.33, "polarisation_of_plasmon_and_onset": "across c", "lowest_plasmon_eV": 15.17, "interband_onset_eV": null, "reflectance_percent": {"450 nm": 45, "550 nm": 44, "633 nm": 50, "650 nm": 52}, "permittivity_at_633_nm": {"ε1": -1.7, "ε2": 13}, "interband_ε2": {"0.5 eV": 58, "0.75 eV": 52, "1 eV": 43, "1.25 eV": 26, "1.5 eV": 16, "2 eV": 13, "3 eV": 11, "5 eV": 8.4}, "plasmonic_quality_−ε1/ε2_at_633_nm": 0.13, "colour_CIELAB": {"L*": 73, "a*": 3, "b*": 1, "C*": 3}, "sunlight_absorbed_by_an_opaque_piece_percent": 43, "daylight_through_a_10_nm_film_percent": 34, "width_of_hyperbolic_range_eV": 0.0, "absorption_of_a_small_sphere_in_water_um2_per_um3": {"400 to 700 nm": 20, "700 to 1350 nm": 6.3}, "mean_interband_ε2_from_800_to_2500_nm": 39}, "ground_state": {"method": "r²SCAN", "program": "dft", "energy_above_hull_meV_per_atom": 38, "magnetic_order": "none"}, "notes_on_the_results": {"notes": ["The free electrons' plasma energy is 4.02 eV (4.6 across c and 2.3 along c). The plasmon is given for light polarised across c, where the crystal conducts best. That polarisation's ε₁ first rises through zero at 2.24 eV, but with an ε₂ of 14 that is too damped to count as a plasmon. The lowest zero that is sharp, or has little loss, is the plasmon at 15.17 eV.", "Up to 8 eV, the mean ε₂ of the transitions between bands has a local peak of 9.6 at 4.8 eV. For light polarised across c, the ε₂ of the transitions between bands is already over 1 at 0.3 eV, the lowest energy that is looked at, so no onset is given. A clear window, in which it stays under 1 just above the plasmon, is looked for only where the plasmon lies under 5 eV.", "The absorption of a small sphere of it in water has no strong, clear peak between 0.5 and 5 eV, but rises to 53 μm² per μm³ by 5 eV. The sphere's plasmon needs ε₁ near −3.5 and a small ε₂.", "From 4.84 eV to 5.67 eV, ε₁ is negative for one polarisation and positive for another, and that is the widest of several such stretches. But to count as hyperbolic it has to be larger in size than ε₂ in both, and no such range is 0.05 eV wide. Within that stretch it comes nearest at 5.36 eV, where ε is 1.6 + 6.3i across c and −1.8 + 7.2i along c."]}, "run_times": {"this_property": ["r²SCAN single point with independent-particle optics (10 atoms, 294 k-points, 147-point k-mesh for the optics, 169 bands, k·p interpolation between the k-points): 1.9 min on 4 vCPUs (AMD EPYC)."]}}